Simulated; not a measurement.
{"formula": "Ti4O5", "space_group": "I4/m", "property": "Bader charges", "method": {"name": "r²SCAN+U (U = 1.4 eV on Ti), with Bader's analysis of the density", "program": "our DFT code", "known_error": "In our tests on over 100 crystals, our DFT code's and VASP's mean charges of an element differed by 0.01 e in the median, and by about 0.3 e at most, in perchlorates, where our DFT code's match a calculation with all the electrons."}, "notes": ["A Bader charge is not an oxidation state: in a salt it's usually smaller, and in an alloy it also counts how the atoms share the space.", "Our own script averages the atoms' charges, and gives any maximum of the density on a bond between two like atoms of a non-metal or metalloid to those atoms.", "The remaining notes are on the crystal's structure and ground state.", "r²SCAN+U can choose the wrong magnetic order, or give one to a crystal that really has none.", "A U can give moments to a compound with one d electron that really has none, as it does the metal SrVO₃, and VO₂, whose ions really pair."], "caution": "The crystal's structure or ground state is in some doubt; see the notes after the results.", "structure": {"cell": {"a": 6.704, "c": 4.228}, "sites": [["Ti", "8h", 0.1055, 0.2852, 0], ["O", "2a", 0, 0, 0], ["O", "8h", 0.187, 0.59, 0]], "relaxed_in": "r²SCAN+U (U = 1.4 eV on Ti)", "starting_structure": "a calculated one from the Materials Project"}, "values": {"mean_charges_e": {"Ti": 1.79, "O": -1.43}, "mean_basin_volumes_Å3": {"Ti": 8.6, "O": 12.1}}, "ground_state": {"method": "r²SCAN+U", "program": "our DFT code", "energy_above_hull_meV_per_atom": 10, "magnetic_order": "antiferromagnetic"}, "notes_on_the_results": {"notes": ["The remaining notes are on the crystal's structure and ground state.", "The lowest calculated mixture of competing phases rests on the fitted energy of Ti, with which that metal's compounds are usually off by 0.1 eV for each of its atoms, and seldom by over 0.3. Alloys and other metal-rich compounds of Ti are left out in r²SCAN+U, and one of them might lower the mixture.", "In its magnetic order, a distortion strains the crystal by up to 1.7% and shifts atoms by up to 0.03 Å, which is averaged out in the structure that is given."]}, "run_times": {"this_property": ["Our DFT code, r²SCAN+U single point with Bader charges (9 atoms, 384 k-points, spin-polarised): 33 s on 16 vCPUs (AMD EPYC)."]}}